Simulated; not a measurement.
{"formula": "La4SnPSe2", "space_group": "P2/m", "property": "relaxed structure and formation energy", "method": {"name": "r²SCAN+rVV10", "program": "dft"}, "notes": ["A learned potential took the relaxation's first steps, and DFT finished it. No distortion of lower symmetry was looked for, except any that an order of spins or orbitals brings, so the crystal may be unstable against one.", "The values with spin–orbit coupling rest on a further run, with no atom moved. All the others leave it out.", "The hull is built from a list of measured and predicted phases of these elements, in the same method. Most of those were relaxed by a learned potential and then loosely by DFT, which in a few left the potential's cell as it was.", "The states at the Fermi level are averaged over about 0.1 eV.", "A label such as La1 counts that element's sites, in the structure's order.", "The formation energy is relative to double hcp La, grey Sn, black P (measured enthalpies usually start from red P or else from white P, which lies higher) and trigonal Se.", "Our list of phases has no other structure of this formula, so none was compared."], "structure": {"cell": {"a": 7.598, "b": 4.398, "c": 7.619, "beta": 109.51}, "sites": [["La", "2m", 0.2406, 0, 0.7382], ["La", "2n", 0.2489, 0.5, 0.2587], ["Sn", "1a", 0, 0, 0], ["P", "1f", 0, 0.5, 0.5], ["Se", "1e", 0.5, 0.5, 0], ["Se", "1g", 0.5, 0, 0.5]], "relaxed_in": "r²SCAN+rVV10", "before_relaxation": {"source": "a calculated one from the Alexandria database", "space_group": "P2/m", "cell": {"a": 7.613, "b": 4.403, "c": 7.643, "beta": 109.52}, "sites": [["La", "2m", 0.2404, 0, 0.737], ["La", "2n", 0.25, 0.5, 0.2601], ["Sn", "1a", 0, 0, 0], ["P", "1f", 0, 0.5, 0.5], ["Se", "1e", 0.5, 0.5, 0], ["Se", "1g", 0.5, 0, 0.5]]}}, "values": {"formation_energy_eV_per_atom": -1.832, "energy_above_hull_meV_per_atom": 44, "cohesive_energy_eV_per_atom": 5.5, "band_gap_eV": 0.0, "states_at_fermi_level_per_eV_per_atom": 0.32, "unenhanced_sommerfeld_coefficient_mJ_per_K2_per_mol_of_atoms": 0.75, "density_g_per_cm3": 5.97, "volume_Å3_per_atom": 30.0, "magnetic_order": "none", "formation_energy_with_spin_orbit_eV_per_atom": -1.834, "band_gap_with_spin_orbit_eV": 0.0, "states_at_fermi_level_with_spin_orbit_per_eV_per_atom": 0.32, "dimensions_of_bonding": 3, "is_polar": false, "nearest_neighbours_Å": {"La–P": 3.04, "La–Se": 3.08, "La–Sn": 3.12}, "neighbours": {"La1": "2 P at 3.04 Å, 3 Se (1 at 3.09 and 2 at 3.17 Å) and 1 Sn at 3.12 Å", "La2": "1 P at 3.05 Å, 3 Se (2 at 3.08 and 1 at 3.17 Å) and 2 Sn at 3.13 Å [LaPSe₃, with angles of 89, 91 and 179°]", "Sn": "6 La (2 at 3.12 and 4 at 3.13 Å) [octahedron]", "P": "6 La (4 at 3.04 and 2 at 3.05 Å)", "Se1": "6 La at 3.17 Å", "Se2": "6 La (4 at 3.08 and 2 at 3.09 Å)"}, "lowest_mixture_of_other_formulas": [{"formula": "La3PSe2", "space_group": "C2/m", "share_of_atoms": 0.75, "formation_energy_eV_per_atom": -2.187, "structure_is_by_analogy": true}, {"formula": "LaSn", "space_group": "Cmcm", "share_of_atoms": 0.25, "formation_energy_eV_per_atom": -0.943, "structure_is_from": "the Materials Project"}], "energy_above_that_mixture_meV_per_atom": 44}, "notes_on_the_results": {"notes": ["Through its 2 P and 3 Se, La1 shares edges with 8 La, and corners with 9 La (La–P/Se–La 91 to 180°). Through its 1 P and 3 Se, La2 shares edges with 5 La, and corners with 10 La (La–P/Se–La 91 to 180°). That count leaves out Sn.", "No lower state came from starting with parallel spins."], "on_the_method": {"known_error": "On compounds with a large volume per atom in our tests, it missed measured formation enthalpies by 0.06 eV per atom and volumes by 1.7% on average. Its competing phases and elements may have used any of our builds. Put on one zero, their energies agreed within 0.13 meV per atom in nine of ten, but about one magnetic run in fifty ended in another state."}}, "run_times": {"relaxation_and_ground_state": ["The learned potential PET-MAD, first guess at the structure, which DFT may not use (8 atoms): 12 s on 4 vCPUs (AMD EPYC).", "r²SCAN+rVV10 single point, 2 runs (8 atoms): 11 s (128 k-points, light settings) and 14 s (36 k-points, spin-polarised) on 4 vCPUs (AMD EPYC).", "r²SCAN+rVV10 single point, 3 runs (8 atoms): from 7 s (128 k-points, spin-polarised, light settings) to 13 s (384 k-points) on 16 vCPUs (AMD EPYC), summing to 30 s.", "r²SCAN+rVV10 relaxation (8 atoms, 144 k-points, 4 steps): 13 s on 16 vCPUs (AMD EPYC).", "r²SCAN+rVV10 single point with band energies (8 atoms, 200 k-points, bands at 269 k-points): 10 s on 16 vCPUs (AMD EPYC).", "r²SCAN+rVV10 single point with density of states (8 atoms, 80 k-points, 640-point k-mesh for the density of states): 11 s on 16 vCPUs (AMD EPYC).", "r²SCAN+rVV10+SOC single point with density of states (8 atoms, 80 k-points, 640-point k-mesh for the density of states): 46 s on 16 vCPUs (AMD EPYC).", "Together these used 32 vCPU-minutes."]}}